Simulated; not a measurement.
{"formula": "Sr2Pd3As3", "space_group": "Immm", "property": "electric field gradients and quadrupole couplings", "method": {"name": "r²SCAN", "program": "dft", "known_error": "In our tests on 74 crystals, 83 quadrupole couplings of various elements lay typically 10% from the measured ones, and within 25% four times in five, though small ones can be far off."}, "notes": ["The gradients are for atoms at rest. Vzz is the tensor's principal value of largest size. A coupling is the size of eQVzz/h, for the isotope's tabulated quadrupole moment Q (Stone, IAEA, INDC(NDS)-0833, 2021). A site's number counts its element's sites in the structure's order."], "caution": "Some of these results are doubtful; see the notes after them.", "structure": {"cell": {"a": 4.366, "b": 4.323, "c": 35.828}, "sites": [["Sr", "4i", 0, 0, 0.1768], ["Sr", "4j", 0.5, 0, 0.0711], ["Pd", "2a", 0, 0, 0], ["Pd", "2c", 0.5, 0.5, 0], ["Pd", "4j", 0.5, 0, 0.251], ["Pd", "4j", 0.5, 0, 0.3905], ["As", "4i", 0, 0, 0.2872], ["As", "4i", 0, 0, 0.3585], ["As", "4j", 0.5, 0, 0.4598]], "relaxed_in": "r²SCAN", "starting_structure": "a calculated one, made by putting other elements into a structure from the Materials Project or the Crystallography Open Database and relaxing it with the learned potential PET-OMat"}, "values": {"sites": {"Sr1": {"Vzz_1e21_V_per_m2": 1.63, "asymmetry": 0.1, "isotope": "87Sr", "quadrupole_coupling_size_MHz": 12.0, "highest_NQR_line_MHz": 2.0}, "Sr2": {"Vzz_1e21_V_per_m2": 1.16, "asymmetry": 0.51, "isotope": "87Sr", "quadrupole_coupling_size_MHz": 8.59, "highest_NQR_line_MHz": 1.4}, "Pd1": {"Vzz_1e21_V_per_m2": null}, "Pd2": {"Vzz_1e21_V_per_m2": null}, "Pd3": {"Vzz_1e21_V_per_m2": null}, "Pd4": {"Vzz_1e21_V_per_m2": null}, "As1": {"Vzz_1e21_V_per_m2": 14.8, "asymmetry": 0.14, "Vzz_axis": "along c (towards a neighbouring As)", "isotope": "75As", "quadrupole_coupling_size_MHz": 111, "highest_NQR_line_MHz": 55.8}, "As2": {"Vzz_1e21_V_per_m2": 19.4, "asymmetry": 0.35, "Vzz_axis": "along c (towards a neighbouring As)", "isotope": "75As", "quadrupole_coupling_size_MHz": 146, "highest_NQR_line_MHz": 74.6}, "As3": {"Vzz_1e21_V_per_m2": 6.75, "asymmetry": 0.22, "Vzz_axis": "along c (towards a neighbouring Pd)", "isotope": "75As", "quadrupole_coupling_size_MHz": 50.8, "highest_NQR_line_MHz": 25.6}}}, "ground_state": {"method": "r²SCAN", "program": "dft", "energy_above_hull_meV_per_atom": 0, "magnetic_order": "none"}, "notes_on_the_results": {"notes": ["In 10²¹ V/m², Vzz comes out as +5.95 (asymmetry 0.18) at Pd1, +5.91 (asymmetry 0.32) at Pd2, +2.22 (asymmetry 0.37) at Pd3 and +12.9 (asymmetry 0.29) at Pd4. That isn't given as a value, since it's what is left of large parts that cancel, on which our codes have disagreed.", "By Löwdin's projections, As1's p orbital along the axis of Vzz holds 1.01 electrons, and the two across it 1.28 each on average; As2's p orbital along the axis of Vzz holds 1.02 electrons, and the two across it 1.36 each on average; As3's p orbital along the axis of Vzz holds 1.14 electrons, and the two across it 1.28 each on average. These counts move charge from anions to cations, so they compare only between sites with like neighbours, and to about 0.03 electron. In our tests such counts followed large changes of a gradient, but not always those of about 10%.", "At Sr1 and Sr2, a coarser mesh of k-points may change the gradient by up to a quarter, or by 0.04 × 10²¹ V/m² where it is small."]}, "run_times": {"this_property": ["r²SCAN single point with electric field gradients, 2 runs (16 atoms): 16 s (256 k-points) and 26 s (576 k-points) on 16 vCPUs (AMD EPYC).", "r²SCAN single point (16 atoms, 256 k-points): 26 s on 16 vCPUs (AMD EPYC).", "Together these used 18 vCPU-minutes."]}}